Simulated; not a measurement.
{"formula": "Ba2BeUS5", "space_group": "Cmc2_1", "property": "refractive index and optical absorption", "method": {"name": "r²SCAN+rVV10 by independent particles, moved to HSE06's gap, without excitons, local fields, phonons or spin–orbit coupling", "program": "dft", "known_error": "We have no test on magnets, and in our tests on 54 other crystals with direct gaps over 1.2 eV, it missed the refractive index measured below the gap by 3% on average."}, "notes": ["Spin–orbit coupling, which is left out, splits a partly filled f shell, and may change the gap and this spectrum markedly.", "The onsets share the error of HSE06's gap. We have no test on such magnets, and in our tests on four magnetic dioxides of actinides HSE06 missed the measured gap by 0.3 eV on average.", "The remaining notes are on the crystal's structure and ground state.", "A partly filled 5f shell has several states in r²SCAN, and a calculation can end in one that is up to 0.1 eV per atom above the lowest, with another gap and another ranking of the magnetic orders.", "The ground state's moments on uranium are the spins alone, without the orbital moments that spin–orbit coupling brings. The real moments on uranium, and their order, may be quite different, or they may vanish.", "r²SCAN puts the filled 5f levels of uranium too high and the empty ones too low, so the real gap may be much wider than r²SCAN's.", "With spin–orbit coupling a gap in r²SCAN+rVV10 is usually too narrow, so it needn't be nearer the real one than the gap without.", "r²SCAN+rVV10 can choose the wrong magnetic order, or give one to a crystal that really has none."], "caution": "Some of these results are doubtful; see the notes after them.", "values": {"refractive_index_at_long_wavelengths": 2.27, "electronic_permittivity": 5.15, "refractive_index_at_589_nm": 2.48, "refractive_index_at_589_nm_by_polarisation": {"along a": 2.84, "along b": 2.35, "along c": 2.25}, "birefringence_at_long_wavelengths": 0.215, "birefringence_at_589_nm": 0.59, "abbe_number": null, "onset_of_direct_absorption_at_1_per_μm_eV": 2.2, "onset_above_band_gap_eV": 0.0, "onset_of_direct_absorption_at_10_per_μm_eV": 2.54, "direct_absorption_at_589_nm_per_μm": 0, "efficiency_of_an_ideal_solar_cell_0.5_μm_thick_by_direct_absorption_percent": 18.3}, "structure": {"cell": {"a": 4.083, "b": 17.353, "c": 12.922}, "sites": [["Ba", "4a", 0, 0.1158, 0], ["Ba", "4a", 0, 0.1234, 0.3534], ["Be", "4a", 0, 0.4412, 0.2778], ["U", "4a", 0, 0.1896, 0.6649], ["S", "4a", 0, 0.0377, 0.6917], ["S", "4a", 0, 0.3035, 0.0253], ["S", "4a", 0, 0.3182, 0.31], ["S", "4a", 0, 0.3402, 0.6752], ["S", "4a", 0, 0.5, 0.4125]], "relaxed_in": "r²SCAN+rVV10", "starting_structure": "a calculated one from the Alexandria database"}, "ground_state": {"method": "r²SCAN+rVV10", "program": "dft", "energy_above_hull_meV_per_atom": 40, "magnetic_order": "antiferromagnetic", "kind_of_order_is_decided_in_this_method": false}, "notes_on_the_results": {"notes": ["Every transition is moved up by 1.52 eV, which makes the least direct gap 2.20 eV, as in HSE06. That is also its band gap, to within 0.02 eV. The spectrum's run in the DFT code moved the transitions up by 1.34 eV, and our own script moved them from there to HSE06's direct gap, keeping their dipoles and finding the change in ε₁ by the Kramers–Kronig relation. The onset at 10 per μm is that of a band whose mean absorption peaks at only 12.22 per μm. Were that band a fifth weaker, the onset would be at 4.1 eV.", "The transition across r²SCAN+rVV10's least direct gap is weak: its Kane energy 2|p|²/m is 0.39 eV, as a mean over polarisations (1.2 along a, 0.00 along b and 0.00 along c). That is summed over the 2 transitions within about 0.03 eV of the lowest. The first transition at that point whose mean Kane energy is 1 eV or more lies 2.82 eV higher.", "Some polarisation reaches 1 per μm at 2.20 eV, and at 3.13 eV all of them do, a spread of 0.94 eV. By axis, it is first reached at 2.20 eV along a, 3.13 eV along b and 2.84 eV along c.", "Up to 9 eV, the mean ε₂, smoothed by 0.1 eV, has peaks of 1.6 at 2.5 eV and 8.1 at 8.3 eV.", "The mean index rises by 0.0726 from 656 to 486 nm, for an Abbe number of 20.4, which doesn't count, since the crystal absorbs at or near those wavelengths.", "The mean indices, the absorption, its onsets and the efficiency are from n and k averaged over the three principal polarisations, whose permittivities are the eigenvalues of the complex tensor. The electronic permittivity is the mean of those eigenvalues in the static limit, and so needn't be the mean index squared.", "Sunlight (AM1.5G) offers 10.7 mA/cm² above the band gap of 2.19 eV, of which a film 500 nm thick on a mirror, with no reflection at its front, absorbs 10.5. With only the radiative loss of a perfect absorber with that gap, a film's efficiency would be 18.3%. That is as uncertain as the absorption near the edge.", "The shift exceeds the gap that it corrects, so the strength of the absorption near the edge is uncertain. Where that absorption is strong, the index is uncertain too, even at long wavelengths. In a magnet one shift for all transitions is crude, and those within an ion's own shell, which colour many such crystals, are missing. With uranium, spin–orbit coupling could lower the edge by anything from almost nothing to about 1.2 eV, and no value from this spectrum is corrected for that. If p, d or f levels of uranium form a band edge, spin–orbit coupling mixes them, which can brighten a weak or forbidden transition, though not one that parity forbids, and can shrink the spread between polarisations. r²SCAN+rVV10 misplaces the f levels of uranium, so the transitions from or to them are unreliable.", "The HSE06 gap to which the spectrum is moved is itself unsure. Another state of the electrons lies only 0.5 meV per atom above the one that is taken, and has a gap of about 2.0 eV, so the shift hangs on a very small difference in energy.", "The remaining notes are on the crystal's structure and ground state.", "The magnetic order is undecided, since the lowest states are too close to rank with confidence.", "The ground state's band edges weren't searched for again with spin–orbit coupling, so its gap with that may be too wide."]}, "run_times": {"this_property": ["HSE06 single point with band energies, 2 runs (36 atoms, 6 k-points, bands at 6 k-points, spin-polarised): 17 to 44 min each on 32 vCPUs (Intel Xeon).", "PBEsol+U single point, 2 runs (36 atoms, 4 k-points, spin-polarised): 49 s to 5.9 min each on 4 vCPUs (Intel Xeon).", "PBEsol+U search for the lowest filling of the orbitals (36 atoms, 4 k-points, spin-polarised, light settings): 18 min on 4 vCPUs (Intel Xeon).", "r²SCAN+rVV10 single point with independent-particle optics, 2 runs (36 atoms, 60 k-points, spin-polarised): 8.3 min (1 k-point for the optics, 142 empty bands) and 3.2 h (253 empty bands, k·p interpolation between the k-points) on 16 vCPUs (Intel Xeon).", "Together these used 87 vCPU-hours.", "Of these, the runs added for an absorption spectrum (methods run: r²SCAN+rVV10) used 53 vCPU-hours.", "A calculation may also rest on runs that weren't added for it."]}}